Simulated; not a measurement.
{"formula": "Rb2Li2SeS", "space_group": "P4mm", "property": "effective masses", "method": {"name": "r²SCAN+rVV10 without spin–orbit coupling or phonons, as the bare bands' conductivity masses, averaged over each edge's carriers at 300 K", "program": "The DFT code and BoltzTraP2 26.3.1", "known_error": "In our tests against HSE06 with spin–orbit coupling, r²SCAN's mean masses were 8% off for the electrons of 12 semiconductors and 13% off for the holes of nine, which were mostly too light."}, "notes": ["A carrier's mass is the harmonic mean over directions.", "The distance to the next band is the least at one k-point, among the states within 0.1 eV of the edge.", "Spin–orbit coupling splits a degenerate valence top, and can make the holes' density-of-states mass lighter.", "The remaining notes are on the crystal's structure and ground state.", "The gap in r²SCAN+rVV10 is typically 20 to 30% too narrow, by our tests."], "values": {"electron_mass_mₑ": 0.33, "electron_masses_by_direction_mₑ": {"in the ab plane": 0.35, "along c": 0.29}, "electron_density_of_states_mass_mₑ": 0.32, "effective_density_of_conduction_states_at_300_K_per_cm3": 4.5e+18, "conduction_bottom_at": "Γ", "distance_to_the_next_conduction_band_eV": 0.47, "hole_mass_mₑ": 1.4, "hole_masses_by_direction_mₑ": {"in the ab plane": 1.0, "along c": 7.7}, "hole_density_of_states_mass_mₑ": 2.9, "effective_density_of_valence_states_at_300_K_per_cm3": 1.3e+20, "valence_top_at": "Z", "distance_to_the_next_valence_band_eV": 0.0}, "structure": {"cell": {"a": 4.478, "c": 7.331}, "sites": [["Rb", "1a", 0, 0, 0], ["Rb", "1b", 0.5, 0.5, 0.3136], ["Li", "2c", 0.5, 0, 0.6685], ["Se", "1a", 0, 0, 0.4816], ["S", "1b", 0.5, 0.5, 0.84]], "relaxed_in": "r²SCAN+rVV10", "starting_structure": "a calculated one from the Open Quantum Materials Database"}, "ground_state": {"method": "r²SCAN+rVV10", "program": "dft", "energy_above_hull_meV_per_atom": 5, "magnetic_order": "none"}, "notes_on_the_results": {"notes": ["Two bands meet at the valence top, to within 5 meV."]}, "run_times": {"this_property": ["r²SCAN+rVV10 single point with band energies, 3 runs (6 atoms, 64 k-points): from 6 s (bands at 32 k-points) to 26 s (bands at 158 k-points) on 4 vCPUs (Intel Xeon), summing to 44 s.", "r²SCAN+rVV10 single point with band energies, 3 runs (6 atoms, 64 k-points): from 4 s (bands at 220 k-points) to 5 s (bands at 320 k-points) on 16 vCPUs (AMD EPYC), summing to 13 s.", "BoltzTraP2, band interpolation and Boltzmann transport (6 atoms, 4 bands, 432 irreducible k-points): 16 s on 4 vCPUs (Intel Xeon).", "Together these used 7.5 vCPU-minutes."]}}